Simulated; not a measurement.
{"conductor": "Nb (bcc)", "space_group": "Im-3m (229)", "shape": "a free-standing wire along [100]", "atoms_in_the_bare_cut's_repeat": "Nb16", "nominal_diameter_nm_at_r²SCAN's_lattice": 1.06, "series": ["The wires of Nb (bcc) along [100]"], "about": "The ballistic conductance counts the channels that are open along the current, with the atoms at rest. It's the most that this perfect periodic structure could pass, with ideal contacts, and isn't a resistivity: a real line conducts far less once it's longer than a mean free path, and roughness can scatter its surface's states most.", "method": "Plane-wave PAW DFT in VASP, in r²SCAN, PBEsol, RPBE and PBEsol+SOC, at 450 eV, with the datasets Nb_pv, about 11 Å of vacuum and no dipole correction. The structure is r²SCAN's, and in PBEsol and RPBE it's scaled evenly to that method's own bulk volume, without being relaxed again. PBEsol+SOC adds spin–orbit coupling to PBEsol's converged potential, without further self-consistency. The self-consistent run, which gives the work function, has a Gaussian smearing of 0.06 eV, and k-points that span 60 Å or more. In its fixed potential we took the bands and their slopes at 57 k-points in r²SCAN, on a mesh that is 3 times as fine near the Fermi level. Our own script then continued each level linearly across its cell of that mesh, found the chemical potential at 300 K, and averaged the number of open channels over the electrons' energies. The bulk's values are calculated likewise, along the same direction. The nominal diameter and cross-section are those of a cylinder that holds the conductor's atoms at the bulk's mean volume for an atom. The excess energy is at 0 K, over as much of the bulk crystal as its atoms make. 1 fΩ m² is 10⁻¹⁵ Ω m², and one quantum is 77.5 µS.", "structure_found_by": "Of the round cuts of about this diameter through the crystal, we took the one that breaks the fewest bonds for its girth, by a count of bonds and not by DFT. It keeps r²SCAN's bulk lattice along its axis, in the shortest repeat. PBEsol relaxed all its atoms, both as cut and from a shaken start with no symmetry. The shaken one ended no lower, to within 6 meV, so r²SCAN then relaxed the other. Longer repeats and other packings weren't searched, so it needn't be the lowest form, and a real wire might reconstruct or break up. r²SCAN's relaxation has 0.1 eV of smearing, and k-points that span 40 Å or more. With those it also tried a start with parallel moments and one with mixed signs. No moment of 0.1 μB stayed that lowers the cell by 3 meV. r²SCAN's final run at that structure had no spin and a conductance along [100] of 0.91 per fΩ m². Another start ended 13 meV lower, with a largest moment of 0.09 μB and a conductance along [100] of 0.804 per fΩ m². On k-points that span 150 Å, a new start gained 14.6 meV at best. We then relaxed it once more, from that other start, with those k-points and the final run's smearing, and with each stage taking the last one's density. It then lay 15 meV below the first of those two states. The results are all at this last structure, where the other methods have no spin, unless a start from r²SCAN's moments, scaled up, ended over 3 meV lower, and a gain of under 30 meV held on denser k-points (PBEsol+SOC had no such start). Another magnetic order may be lower still.", "tests": "Our sums gave free electrons' exact conductance within 1% in one, two and three dimensions, but they can miscount at a node or a small gap, usually upwards, unless the mesh there is very fine. Several metals' bulk conductances are within about 1% of those that a second code, our DFT code, gave by another method, and CoSi's and CuAl2's within 3%. A finer mesh moved most tested bulks' by at most about 1%. In six wires, of Cu, Ru, Mo, NiAl, CoSi and NbAs, a cutoff of 600 eV, 5 Å more vacuum or denser k-points in the self-consistent run moved r²SCAN's conductance by at most 1.3%, its excess energy by 0.2% and its work function by 0.09 eV (2%). Two other settings matter more. ", "lab_check": "The conductance hasn't been checked against measurements. The work functions missed our check, on 24 clean faces of ten elements, in films of 1.5 nm or more, against Derry, Kern and Worth's recommended values (as arXiv:1902.07811 quotes them). On average r²SCAN's were 0.28 eV (5.9%) off, PBEsol's 0.20 eV (4.2%) and RPBE's 0.41 eV (8.7%), mostly too low, where our mark was 5%. Their changes between faces were 38 to 43% off, against a mark of 35%, though about 89% had the right sign.", "doubts": ["Some of these results are doubtful; see the notes after them."], "results": {"r²SCAN": {"ballistic_conductance_along": {"[100]": {"in_quanta_of_2e2_over_h": 9.09, "per_area_of_the_cross_section_per_fOhm_m2": 0.799, "the_bulk's_per_fOhm_m2": 1.91, "over_the_bulk's": 0.419, "quanta_with_the_chemical_potential_shifted_by_eV": {"-0.2": 11.6, "-0.1": 10.7, "+0.1": 11.5, "+0.2": 15.0}, "percent_in_the_up_spin": 57, "conductivity_over_the_bulk's_if_all_states_had_one_lifetime": 0.354}}, "density_of_states_at_the_chemical_potential_per_eV_and_atom_of_the_conductor": 0.84, "the_bulk's_density_of_states": 1.43, "work_function_eV": 3.83, "excess_energy_eV_per_atom": 0.992, "excess_energy_per_nominal_surface_J_m2": 2.3, "moments_in_the_atoms'_spheres_muB": {"least": -0.04, "most": 0.09, "sum": 0.56}}, "PBEsol": {"lengths_scaled_by": 0.9894, "ballistic_conductance_along": {"[100]": {"in_quanta_of_2e2_over_h": 11.8, "per_area_of_the_cross_section_per_fOhm_m2": 1.06, "the_bulk's_per_fOhm_m2": 1.98, "over_the_bulk's": 0.536, "quanta_with_the_chemical_potential_shifted_by_eV": {"-0.2": 11.3, "-0.1": 11.0, "+0.1": 13.0, "+0.2": 18.4}, "conductivity_over_the_bulk's_if_all_states_had_one_lifetime": 0.365}}, "density_of_states_at_the_chemical_potential_per_eV_and_atom_of_the_conductor": 1.38, "the_bulk's_density_of_states": 1.44, "work_function_eV": 3.87, "excess_energy_eV_per_atom": 1.034, "excess_energy_per_nominal_surface_J_m2": 2.45}, "RPBE": {"lengths_scaled_by": 1.0061, "ballistic_conductance_along": {"[100]": {"in_quanta_of_2e2_over_h": 10.7, "per_area_of_the_cross_section_per_fOhm_m2": 0.929, "the_bulk's_per_fOhm_m2": 1.89, "over_the_bulk's": 0.491, "quanta_with_the_chemical_potential_shifted_by_eV": {"-0.2": 11.0, "-0.1": 10.1, "+0.1": 12.8, "+0.2": 17.7}, "conductivity_over_the_bulk's_if_all_states_had_one_lifetime": 0.343}}, "density_of_states_at_the_chemical_potential_per_eV_and_atom_of_the_conductor": 1.35, "the_bulk's_density_of_states": 1.55, "work_function_eV": 3.65, "excess_energy_eV_per_atom": 0.875, "excess_energy_per_nominal_surface_J_m2": 2.0}, "PBEsol+SOC": {"lengths_scaled_by": 0.9894, "ballistic_conductance_along": {"[100]": {"in_quanta_of_2e2_over_h": 11.7, "per_area_of_the_cross_section_per_fOhm_m2": 1.05, "the_bulk's_per_fOhm_m2": 1.97, "over_the_bulk's": 0.531, "quanta_with_the_chemical_potential_shifted_by_eV": {"-0.2": 11.3, "-0.1": 11.0, "+0.1": 13.1, "+0.2": 16.9}, "conductivity_over_the_bulk's_if_all_states_had_one_lifetime": 0.359}}, "density_of_states_at_the_chemical_potential_per_eV_and_atom_of_the_conductor": 1.38, "the_bulk's_density_of_states": 1.45}}, "agreement_on_the_conductance_per_area": {"[100]": {"range_across_methods_as_percent_of_their_mean": 27, "it_is": "below the bulk's in every method"}}, "inside_the_wire": {"about": "In r²SCAN. The shares of the conductance along [100] weigh each state by its projections on the atoms' spheres, which favour d orbitals.", "a_bond_joins_atoms_of_the_ideal_cut_within_A": 3.45, "percent_of_the_bulk's_bonds_lost": 27, "mean_change_in_a_bond's_length_percent": -2.5, "widest_distance_across_between_nuclei_A": 9.3, "percent_of_atoms_that_lost_a_bond": 75, "percent_of_the_conductance_on_those": 87}, "structure_in_r²SCAN": {"repeat_A": [[3.3199, 0.0, 0.0]], "currents'_directions": {"[100]": [1.0, 0.0, 0.0]}, "atoms_A": [["Nb", 0.0, 4.103, 7.946], ["Nb", 1.66, 4.103, 10.24], ["Nb", 1.66, 6.397, 7.946], ["Nb", 0.0, 6.397, 10.24], ["Nb", 1.66, 1.818, 7.892], ["Nb", 0.0, 1.818, 10.295], ["Nb", 1.66, 4.049, 5.66], ["Nb", 0.0, 6.451, 5.66], ["Nb", 0.0, 4.049, 12.526], ["Nb", 0.0, 8.682, 7.892], ["Nb", 1.66, 6.451, 12.526], ["Nb", 1.66, 8.682, 10.295], ["Nb", 0.0, 1.954, 5.797], ["Nb", 1.66, 1.954, 12.39], ["Nb", 1.66, 8.546, 5.797], ["Nb", 0.0, 8.546, 12.39]]}, "notes_on_the_results": {"doubts": ["It has moments in r²SCAN, unlike the bulk in these runs. r²SCAN tends to overestimate a metal's moments, so they may be too large or spurious.", "Only r²SCAN's values are of a state with spin, as the other methods' final runs have none, which is part of their spread.", "In r²SCAN two starts ended in different states of the spins, and this is the lowest that we found."]}, "run_times": ["r²SCAN relaxation of a bulk crystal, in VASP, 2 runs (1 atoms): 17 to 34 s each on 16 vCPUs (AMD EPYC).", "r²SCAN bands of a bulk crystal, in VASP (1 atoms): 292 s on 16 vCPUs (Intel Xeon).", "PBEsol relaxation of a bulk crystal, in VASP, 2 runs (1 atoms): 4 to 11 s each on 16 vCPUs (AMD EPYC).", "PBEsol bands of a bulk crystal, in VASP (1 atoms): 96 s on 16 vCPUs (AMD EPYC).", "RPBE relaxation of a bulk crystal, in VASP, 2 runs (1 atoms): 6 to 15 s each on 16 vCPUs (AMD EPYC, Intel Xeon).", "RPBE bands of a bulk crystal, in VASP (1 atoms): 129 s on 16 vCPUs (AMD EPYC).", "PBEsol bands with spin–orbit coupling of a bulk crystal, in VASP (1 atoms): 426 s on 16 vCPUs (AMD EPYC).", "PBEsol relaxation of a wire, in VASP, 2 runs (16 atoms): 240 to 673 s each on 32 vCPUs (AMD EPYC, Intel Xeon).", "r²SCAN relaxation of a wire, in VASP (16 atoms): 558 s on 32 vCPUs (Intel Xeon).", "r²SCAN single point of a wire, in VASP, 8 runs (16 atoms): 335 to 4,531 s each on 32 vCPUs (AMD EPYC, Intel Xeon).", "r²SCAN bands of a wire, in VASP, 2 runs (16 atoms): 1,732 to 14,836 s each on 32 vCPUs (AMD EPYC).", "r²SCAN single point of a bulk crystal, in VASP (1 atoms): 33 s on 16 vCPUs (Intel Xeon).", "PBEsol bands of a wire, in VASP, 2 runs (16 atoms): 910 to 959 s each on 32 vCPUs (AMD EPYC).", "PBEsol single point of a bulk crystal, in VASP (1 atoms): 13 s on 16 vCPUs (Intel Xeon).", "RPBE bands of a wire, in VASP, 2 runs (16 atoms): 538 to 1,137 s each on 32 vCPUs (AMD EPYC).", "RPBE single point of a bulk crystal, in VASP (1 atoms): 15 s on 16 vCPUs (AMD EPYC).", "PBEsol bands with spin–orbit coupling of a wire, in VASP, 2 runs (16 atoms): 3,324 to 3,413 s each on 32 vCPUs (AMD EPYC).", "r²SCAN relaxation and then bands of a wire, in VASP (16 atoms): 8,731 s on 32 vCPUs (AMD EPYC).", "PBEsol single point of a wire, in VASP (16 atoms): 490 s on 32 vCPUs (Intel Xeon).", "RPBE single point of a wire, in VASP (16 atoms): 241 s on 32 vCPUs (Intel Xeon)."]}